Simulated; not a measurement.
{"formula": "Sc4Pd3Ge", "space_group": "R-3m", "property": "optical response and colour of a metal", "method": {"name": "r²SCAN", "program": "dft", "known_error": "In our tests on 21 metals, its reflectance near 633 nm missed the measured one by 4 percentage points in the median, but by 19 to 28 in copper, TiN and AuAl₂, and in an earlier test by 38 in VN."}, "notes": ["The spectrum is that of independent particles, without local fields or spin–orbit coupling. The free electrons' damping isn't calculated, but taken as 0.1 eV. The transitions between bands are smeared by 0.1 eV, and their lifetimes, which would smooth peaks and dips, are left out.", "A reflectance is a flat surface's at normal incidence, and the colour is that of its mirror reflection in daylight. They and ε are means over polarisations. The film is free-standing and has that mean ε, and the sunlight is AM1.5G. The sphere is far smaller than the wavelength, and a value for a range is a mean over photon energy.", "The lowest plasmon is taken as the first energy at which ε₁ rises through zero with an ε₂ under 2, or under 5 if that zero is sharp. The strongest peak of energy loss can lie far higher. Over 8 eV ε₁ often grazes zero, so the plasmon can be many eV wide, and another zero could have counted. Its energy hasn't been tested against measurement."], "structure": {"cell": {"a": 4.668, "c": 23.018}, "sites": [["Sc", "6c", 0, 0, 0.1235], ["Sc", "6c", 0, 0, 0.3739], ["Pd", "3a", 0, 0, 0], ["Pd", "6c", 0, 0, 0.2498], ["Ge", "3b", 0, 0, 0.5]], "relaxed_in": "r²SCAN", "starting_structure": "a calculated one from the Alexandria database"}, "values": {"unscreened_plasma_energy_of_free_electrons_eV": 4.79, "least_unscreened_plasma_energy_over_polarisations_eV": 4.3, "polarisation_of_plasmon_and_onset": "across c", "lowest_plasmon_eV": 12.71, "interband_onset_eV": null, "reflectance_percent": {"450 nm": 33, "550 nm": 36, "633 nm": 46, "650 nm": 48}, "permittivity_at_633_nm": {"ε1": -2.1, "ε2": 8.6}, "interband_ε2": {"0.5 eV": 35, "0.75 eV": 34, "1 eV": 20, "1.25 eV": 15, "1.5 eV": 11, "2 eV": 8.1, "3 eV": 7.7, "5 eV": 14}, "plasmonic_quality_−ε1/ε2_at_633_nm": 0.25, "colour_CIELAB": {"L*": 67, "a*": 7, "b*": 7, "C*": 9}, "sunlight_absorbed_by_an_opaque_piece_percent": 45, "daylight_through_a_10_nm_film_percent": 48, "width_of_hyperbolic_range_eV": 0.0, "absorption_of_a_small_sphere_in_water_um2_per_um3": {"400 to 700 nm": 22, "700 to 1350 nm": 8.8}, "mean_interband_ε2_from_800_to_2500_nm": 22}, "ground_state": {"method": "r²SCAN", "program": "dft", "energy_above_hull_meV_per_atom": 42, "magnetic_order": "none"}, "notes_on_the_results": {"notes": ["The free electrons' plasma energy is 4.79 eV (5.0 across c and 4.3 along c). The plasmon is given for light polarised across c, where the crystal conducts best. That polarisation's ε₁ first rises through zero at 2.20 eV, but with an ε₂ of 7.7 that is too damped to count as a plasmon. The lowest zero that is sharp, or has little loss, is the plasmon at 12.71 eV.", "Up to 8 eV, the mean ε₂ of the transitions between bands has a local peak of 16 at 4.4 eV. For light polarised across c, the ε₂ of the transitions between bands is already over 1 at 0.3 eV, the lowest energy that is looked at, so no onset is given. A clear window, in which it stays under 1 just above the plasmon, is looked for only where the plasmon lies under 5 eV.", "Between 0.5 and 5 eV, a small sphere of it in water absorbs with its most prominent peak at 2.12 eV, where its cross-section for each volume is 25 μm² per μm³ and ε is −0.76 + 7.9i for the polarisation that absorbs most. By 5 eV that cross-section has risen further, to 38. The sphere's plasmon needs ε₁ near −3.5 and a small ε₂.", "From 4.48 eV to 4.75 eV, ε₁ is negative for one polarisation and positive for another, and that is the widest of several such stretches. But to count as hyperbolic it has to be larger in size than ε₂ in both, and no such range is 0.05 eV wide. Within that stretch it comes nearest at 4.56 eV, where ε is 1.2 + 15i across c and −1.0 + 14i along c."]}, "run_times": {"this_property": ["r²SCAN single point with independent-particle optics (8 atoms, 500 k-points, 135 bands, k·p interpolation between the k-points): 1.7 min on 4 vCPUs (AMD EPYC)."]}}